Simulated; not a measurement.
{"formula": "Sm2ZrS5", "space_group": "Pnma", "property": "Bader charges", "method": {"name": "r²SCAN, with Bader's analysis of the density", "program": "our DFT code", "known_error": "In our tests on ten compounds of lanthanides with 4f in the core, our DFT code's charge on the lanthanide was 0.03 to 0.08 e higher than VASP's, and no other element's differed by more."}, "notes": ["Sites are numbered by element in the order of the structure's list, and are given only where an element's atoms differ by 0.05 e or more.", "A Bader charge is not an oxidation state: in a salt it's usually smaller, and in an alloy it also counts how the atoms share the space.", "Our own script averages the atoms' charges, and gives any maximum of the density on a bond between two like atoms of a non-metal or metalloid to those atoms.", "The remaining notes are on the crystal's structure and ground state.", "Sm is calculated as trivalent, with its 4f electrons held in the core, so their moment and levels are left out. Its PAW file is pslibrary's, regenerated with an added f projector that was set by agreement with VASP.", "Sm's empty 4f level may really lie below the conduction band, and narrow the gap.", "The gap in r²SCAN is typically 20 to 30% too narrow, by our tests."], "structure": {"cell": {"a": 11.648, "b": 7.893, "c": 7.342}, "sites": [["Sm", "8d", 0.1775, 0.0017, 0.0277], ["Zr", "4c", 0.4929, 0.25, 0.0761], ["S", "4c", 0.207, 0.25, 0.315], ["S", "4c", 0.3171, 0.25, 0.8368], ["S", "4c", 0.4962, 0.25, 0.4462], ["S", "8d", 0.09, 0.036, 0.6622]], "relaxed_in": "r²SCAN", "starting_structure": "a calculated one from the Materials Project"}, "values": {"mean_charges_e": {"Sm": 1.95, "Zr": 2.19, "S": -1.22}, "charges_of_unlike_sites_e": {"S1": -1.26, "S2": -1.27, "S3": -1.24, "S4": -1.17}, "mean_basin_volumes_Å3": {"Sm": 17.1, "Zr": 12.4, "S": 24.4}}, "ground_state": {"method": "r²SCAN", "program": "our DFT code", "energy_above_hull_meV_per_atom": 0, "magnetic_order_without_4f_moments": "none"}, "run_times": {"this_property": ["Our DFT code, r²SCAN single point with Bader charges (32 atoms, 72 k-points): 28 s on 16 vCPUs (AMD EPYC)."]}}